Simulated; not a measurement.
{"material": "amorphous Si₇₃Mg₂₇ oxide", "family": "silicate glasses and oxynitrides", "design": {"base": "Si", "second": "Mg", "second_percent": 27, "third": null, "third_percent": 0, "fourth": null, "fourth_percent": 0, "nitrogen": 0}, "nominal_atomic_percent": {"Mg": 9.89, "O": 63.37, "Si": 26.74}, "method": "The learned potential PET-MAD-S 1.6 cooled 6 melts of about 101 atoms (starting temperature 3800 to 4400 K) at 84 to 98 K/ps, with its pressure corrected to DFT's, to 45% of their starting temperature, and then to 300 K in a few ps. r²SCAN+rVV10 then relaxed each glass's atoms and volume at 0 K. Springs kept the hot anions from pairing. So fast a quench leaves more disorder than a real glass has, and the composition may really crystallise or unmix. VASP then calculated the cells in r²SCAN+rVV10 at one k-point, without spin. A cell counts as relaxed if no force is over 0.15 eV/Å. A learned potential proposes how the ions follow a strain or a field, and directions in which it slides are pinned. That can leave one cell's modulus a fifth too high. The moduli are Voigt's averages, an upper bound. Neighbours are counted within 1.32 times the cation's usual distance to its three nearest anions, and their means are over the cations. The mean bond length averages each kind of bond's median. The formation energy is from the elements' crystals and molecules, whose runs had their own cutoff and k-meshes, with no correction. The electrons' responses are plain r²SCAN's. The spectrum is of independent electrons on a finer mesh, with the empty bands raised by HSE06's shift. Tauc's line is fitted where α is 30,000 to 200,000 per cm, and no gap is given where it ends well below the cells' lowest transitions. The index is at 633 nm, from ε∞ in a finite field, with that spectrum's dispersion.", "check_against_measurements": {"summary": "Against measurements on dense films and bulk glasses of oxides and oxynitrides, this method's mean error, and its root-mean-square error in a change, were: density 1% low and 5% (45 cases); Young's modulus 18% low and 21% (29 cases); index 1% high and 3% (34 cases); dielectric constant κ 3% low and 37% (76 cases); Tauc gap 13% low and 23% (31 cases, and 1 with no value). Over amorphous materials of all sorts, they were 1% high and 2% for 50 bond lengths, and 1% high and 13% for 53 coordination numbers. No formation energy or thermal conductivity was compared.", "properties": {"density": {"bar": "met", "least_change_taken_as_resolved": "12%"}, "Young's modulus": {"bar": "missed, with an error in a change of 21% (23% among films), against a bar of 11% and 64% for predicting no change", "least_change_taken_as_resolved": "26%"}, "refractive index": {"bar": "missed, with an error in a change of 4.1% among films, against a bar of 3.5% and 19% for predicting no change", "least_change_taken_as_resolved": "7%"}, "dielectric constant κ": {"bar": "missed, with an error in a change of 37% (45% among films), against a bar of 15% and 90% for predicting no change", "least_change_taken_as_resolved": "57%"}, "Tauc gap": {"bar": "missed, with an error in a change of 23%, against a bar of 9% and 39% for predicting no change", "least_change_taken_as_resolved": "26%"}, "mean bond length": {"bar": "missed, with an error in a change of 2.7% among films, against a bar of 2% and 22% for predicting no change", "least_change_taken_as_resolved": "4%"}, "mean coordination number": {"bar": "missed, with an error in a change of 13% (15% among films), against a bar of 10% and 69% for predicting no change", "least_change_taken_as_resolved": "17%"}}}, "density_g_per_cm3": {"mean": 2.399, "standard_error": 0.044, "cells": 6}, "youngs_modulus_gpa": {"mean": 69.993, "standard_error": 4.631, "cells": 6}, "refractive_index": {"mean": 1.52, "standard_error": 0.009, "cells": 4}, "static_dielectric_constant": {"mean": 5.194, "standard_error": 0.119, "cells": 4}, "tauc_gap_ev": {"mean": 6.467, "standard_error": 0.106, "cells": 4}, "mean_coordination": {"mean": 4.104, "standard_error": 0.021, "cells": 6}, "mean_bond_length_angstrom": {"mean": 1.733, "standard_error": 0.004, "cells": 6}, "formation_energy_ev_per_atom": {"mean": -2.964, "standard_error": 0.005, "cells": 6}, "reuss_lower_bound_on_youngs_modulus_gpa": 58.211, "neighbours": {"Mg": {"O": {"number": 4.383, "median_distance_angstrom": 2.003}}, "O": {"Mg": {"number": 0.685, "median_distance_angstrom": 2.003}, "Si": {"number": 1.688, "median_distance_angstrom": 1.623}}, "Si": {"O": {"number": 4.0, "median_distance_angstrom": 1.623}}}, "spectrum": {"note": "Near and below the gap it includes the defect states that so fast a quench leaves.", "photon_energy_ev": [5.5, 6.0, 6.5, 7.0, 7.5, 8.0, 8.5, 9.0, 9.5], "epsilon_2": [0.002, 0.01, 0.036, 0.09, 0.151, 0.258, 0.446, 0.635, 0.83]}, "notes_on_the_results": {"remarks": ["HSE06's highest filled and lowest empty levels at Γ, which may be a defect's, lie 5.75, 5.29, 5.50, 5.98 eV apart in the cells. It puts the six levels on each side of the gap 1.12 eV further apart, on average, than r²SCAN does.", "Tauc's line is fitted to the cells' mean r²SCAN spectrum of independent electrons, raised by that much, where α is 30,000 to 200,000 cm⁻¹. α first reaches 10,000 cm⁻¹ at 6.70 eV and 100,000 cm⁻¹ at 8.45 eV.", "The cells' own indices are 1.519, 1.515, 1.502, 1.543, and those cells' mean density is 2.452 g/cm³."]}, "run_times": ["melt and quench on the learned potential PET-MAD-S 1.6 (with VASP's single points, to correct its pressure), 6 runs (101 atoms): 3,367 to 7,083 s each on 4 vCPUs (AMD EPYC, Intel Xeon).", "r²SCAN+rVV10 relaxation in VASP, 6 runs (101 atoms): 248 to 867 s each on 16 vCPUs (AMD EPYC, Intel Xeon).", "r²SCAN response to a field in VASP, 4 runs (101 atoms): 742 to 1,487 s each on 16 vCPUs (AMD EPYC, Intel Xeon).", "r²SCAN+rVV10 force constants in VASP, 4 runs (101 atoms): 431 to 743 s each on 16 vCPUs (AMD EPYC, Intel Xeon).", "r²SCAN+rVV10 elastic constants in VASP, 6 runs (101 atoms): 826 to 1,144 s each on 16 vCPUs (AMD EPYC, Intel Xeon).", "HSE06 levels in VASP, 4 runs (101 atoms): 132 to 254 s each on 16 vCPUs (AMD EPYC).", "r²SCAN optical spectrum in VASP, 4 runs (101 atoms): 482 to 607 s each on 16 vCPUs (AMD EPYC)."]}